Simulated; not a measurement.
{"formula": "CoNiAs", "space_group": "Pnma", "property": "electric field gradients and quadrupole couplings", "method": {"name": "r²SCAN", "program": "our DFT code", "known_error": "In our tests on 74 crystals, 83 quadrupole couplings of various elements lay typically 10% from the measured ones, and within 25% four times in five, though small ones can be far off."}, "notes": ["The gradients are for atoms at rest. Vzz is the tensor's principal value of largest size. A coupling is the size of eQVzz/h, for the isotope's tabulated quadrupole moment Q (Stone, IAEA, INDC(NDS)-0833, 2021).", "The gradient at Ni is less sure than the known error says. In our repeats of gradients over 0.3 × 10²¹ V/m² that passed our other checks, our DFT code's and VASP's sizes differed by over a quarter at 17 of 48 sites of Ni and 12 of 44 of Ir, against 4% of all others.", "The remaining notes are on the crystal's structure and ground state.", "r²SCAN puts the magnetic metals Cr, Fe and Co too low in energy beside many of their compounds, so one that has been made can seem unstable, most of all where that element is among its competing phases."], "caution": "Some of these results are doubtful; see the notes after them.", "values": {"sites": {"Co": {"Vzz_1e21_V_per_m2": -0.86, "asymmetry": 0.87, "isotope": "59Co", "quadrupole_coupling_size_MHz": 8.78, "highest_NQR_line_MHz": 1.73}, "Ni": {"Vzz_1e21_V_per_m2": -2.5, "asymmetry": 0.67, "isotope": "61Ni", "quadrupole_coupling_size_MHz": 9.81, "highest_NQR_line_MHz": 5.26}, "As": {"Vzz_1e21_V_per_m2": -7.87, "asymmetry": 0.59, "Vzz_axis": "towards a neighbouring Co", "isotope": "75As", "quadrupole_coupling_size_MHz": 59.2, "highest_NQR_line_MHz": 31.3}}}, "structure": {"cell": {"a": 6.065, "b": 3.495, "c": 6.784}, "sites": [["Co", "4c", 0.1361, 0.25, 0.067], ["Ni", "4c", 0.036, 0.25, 0.6601], ["As", "4c", 0.2592, 0.25, 0.3738]], "relaxed_in": "r²SCAN", "starting_structure": "a guess, made by putting other elements into another crystal's structure, and relaxing or resizing it with learned potentials"}, "ground_state": {"method": "r²SCAN", "program": "our DFT code", "energy_above_hull_meV_per_atom": 86, "magnetic_order": "none"}, "notes_on_the_results": {"notes": ["By Löwdin's projections, As's p orbital along the axis of Vzz holds 1.29 electrons, and the two across it 1.27 each on average. These counts move charge from anions to cations, so they compare only between sites with like neighbours, and to about 0.03 electron. In our tests an imbalance of under 0.2 electron followed the gradient poorly.", "At Co and Ni, a coarser mesh of k-points may change the gradient by up to a quarter, or by 0.04 × 10²¹ V/m² where it is small.", "Where the asymmetry is near 1, Vzz's sign and axis say little.", "The remaining notes are on the crystal's structure and ground state.", "Another structure of this formula, one from OQMD in space group P4/nmm, lies 14 meV per atom below the crystal."]}, "run_times": {"this_property": ["Our DFT code, r²SCAN single point with electric field gradients (12 atoms, 1,274 k-points): 40 s on 16 vCPUs (Intel Xeon).", "Our DFT code, r²SCAN single point with electric field gradients (12 atoms, 600 k-points): 86 s on 4 vCPUs (Intel Xeon).", "Our DFT code, r²SCAN single point (12 atoms, 600 k-points): 1.7 min on 4 vCPUs (Intel Xeon).", "Together these used 23 vCPU-minutes."]}}